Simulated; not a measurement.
{"formula": "Hf3Te2", "space_group": "I4/mmm", "property": "optical response and colour of a metal", "method": {"name": "r²SCAN+rVV10", "program": "dft", "known_error": "In our tests on 21 metals, its reflectance near 633 nm missed the measured one by 4 percentage points in the median, but by 19 to 28 in copper, TiN and AuAl₂, and in an earlier test by 38 in VN."}, "notes": ["The spectrum is that of independent particles, without local fields or spin–orbit coupling. The free electrons' damping isn't calculated, but taken as 0.1 eV. The transitions between bands are smeared by 0.1 eV, and their lifetimes, which would smooth peaks and dips, are left out.", "A reflectance is a flat surface's at normal incidence, and the colour is that of its mirror reflection in daylight. They and ε are means over polarisations. The film is free-standing and has that mean ε, and the sunlight is AM1.5G. The sphere is far smaller than the wavelength, and a value for a range is a mean over photon energy. The dip is the lowest clear local minimum from 390 to 750 nm, and its place is only rough.", "Local fields would change ε most for light polarised perpendicular to its layers.", "The lowest plasmon is taken as the first energy at which ε₁ rises through zero with an ε₂ under 2, or under 5 if that zero is sharp. The strongest peak of energy loss can lie far higher. Over 8 eV ε₁ often grazes zero, so the plasmon can be many eV wide, and another zero could have counted. Its energy hasn't been tested against measurement."], "values": {"unscreened_plasma_energy_of_free_electrons_eV": 3.07, "least_unscreened_plasma_energy_over_polarisations_eV": 1.27, "polarisation_of_plasmon_and_onset": "across c", "lowest_plasmon_eV": 18.34, "interband_onset_eV": null, "reflectance_percent": {"450 nm": 39, "550 nm": 37, "633 nm": 36, "650 nm": 37}, "permittivity_at_633_nm": {"ε1": 8.0, "ε2": 9.1}, "dip_in_reflectance": {"wavelength_nm": 600, "reflectance_percent": 34}, "interband_ε2": {"0.5 eV": 13, "0.75 eV": 11, "1 eV": 11, "1.25 eV": 8.2, "1.5 eV": 8.4, "2 eV": 8.4, "3 eV": 12, "5 eV": 12}, "colour_CIELAB": {"L*": 67, "a*": -2, "b*": -3, "C*": 4}, "sunlight_absorbed_by_an_opaque_piece_percent": 60, "daylight_through_a_10_nm_film_percent": 39, "width_of_hyperbolic_range_eV": 0.0, "absorption_of_a_small_sphere_in_water_um2_per_um3": {"400 to 700 nm": 9.7, "700 to 1350 nm": 6.0}, "mean_interband_ε2_from_800_to_2500_nm": 10}, "structure": {"cell": {"a": 3.683, "c": 18.253}, "sites": [["Hf", "2a", 0, 0, 0], ["Hf", "4e", 0, 0, 0.4064], ["Te", "4e", 0, 0, 0.1657]], "relaxed_in": "r²SCAN+rVV10", "starting_structure": "a calculated one from the Materials Project"}, "ground_state": {"method": "r²SCAN+rVV10", "program": "dft", "energy_above_hull_meV_per_atom": 0, "magnetic_order": "none"}, "notes_on_the_results": {"notes": ["The free electrons' plasma energy is 3.07 eV (3.6 across c and 1.3 along c). The plasmon is given for light polarised across c, where the crystal conducts best. That polarisation's ε₁ first rises through zero at 0.89 eV, but with an ε₂ of 11 that is too damped to count as a plasmon. The lowest zero that is sharp, or has little loss, is the plasmon at 18.34 eV.", "Up to 8 eV, the mean ε₂ of the transitions between bands has local peaks of 11 at 1.8 eV, 13 at 3.5 eV, 15 at 4.5 eV and 12 at 5.8 eV. For light polarised across c, the ε₂ of the transitions between bands is already over 1 at 0.3 eV, the lowest energy that is looked at, so no onset is given. A clear window, in which it stays under 1 just above the plasmon, is looked for only where the plasmon lies under 5 eV.", "At 633 nm, depending on the polarisation, it reflects 37% across c and 33% along c, a contrast of 4 points.", "Between 0.5 and 5 eV, a small sphere of it in water absorbs with its most prominent peak at 1.20 eV, where its cross-section for each volume is 7.9 μm² per μm³ and ε is 2.4 + 10i for the polarisation that absorbs most. By 5 eV that cross-section has risen further, to 41. The sphere's plasmon needs ε₁ near −3.5 and a small ε₂.", "From 0.3 eV, the lowest energy that is looked at, to 0.88 eV, ε₁ is negative for one polarisation and positive for another, and that is the widest of several such stretches. But to count as hyperbolic it has to be larger in size than ε₂ in both, and no such range is 0.05 eV wide. Within that stretch it comes nearest at 0.67 eV, where ε is −12 + 16i across c and 10 + 13i along c."]}, "run_times": {"this_property": ["r²SCAN+rVV10 single point with independent-particle optics (5 atoms, 576 k-points, 50 empty bands): 6.5 min on 4 vCPUs (AMD EPYC)."]}}